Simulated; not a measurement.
{"formula": "Ca4TcN5", "space_group": "I4", "property": "refractive index and optical absorption", "method": {"name": "r²SCAN by independent particles, moved to HSE06's gap, without excitons, local fields, phonons or spin–orbit coupling", "program": "dft", "known_error": "In our tests on 54 crystals with direct gaps over 1.2 eV, it missed the refractive index measured below the gap by 3% on average, while Abbe numbers were about a quarter too high, and absorption near the edge was often only half the measured."}, "notes": ["The onsets share the error of HSE06's gap. In our tests on 150 semiconductors to which it gave 1 to 4 eV, HSE06 missed the measured gap by 0.3 eV on average, and was up to about 1 eV too narrow in ionic ones.", "Coordinates of k are in the reciprocal axes of the conventional cell.", "The remaining notes are on the crystal's structure and ground state.", "The gap in r²SCAN is typically 20 to 30% too narrow, by our tests."], "values": {"refractive_index_at_long_wavelengths": 2.91, "electronic_permittivity": 8.49, "refractive_index_at_589_nm": 4.43, "refractive_index_at_589_nm_by_polarisation": {"across c": 5.04, "along c": 2.86}, "birefringence_at_long_wavelengths": 0.58, "birefringence_at_589_nm": 2.174, "abbe_number": null, "onset_of_direct_absorption_at_1_per_μm_eV": 2.07, "onset_above_band_gap_eV": 0.12, "onset_of_direct_absorption_at_10_per_μm_eV": 2.15, "direct_absorption_at_589_nm_per_μm": 5.4, "efficiency_of_an_ideal_solar_cell_0.5_μm_thick_by_direct_absorption_percent": 19.7}, "structure": {"cell": {"a": 7.4, "c": 5.04}, "sites": [["Ca", "8c", 0.1062, 0.3015, 0], ["Tc", "2a", 0, 0, 0.435], ["N", "2a", 0, 0, 0.0847], ["N", "8c", 0.0825, 0.2546, 0.5065]], "relaxed_in": "r²SCAN", "starting_structure": "a calculated one from the Alexandria database"}, "ground_state": {"method": "r²SCAN", "program": "dft", "energy_above_hull_meV_per_atom": 1, "magnetic_order": "none"}, "notes_on_the_results": {"notes": ["Every transition is moved up by 0.67 eV, which makes the least direct gap 2.07 eV, as in HSE06. The band gap in HSE06 is 1.94 eV, and without phonons nothing is absorbed between the two.", "The transition across r²SCAN's least direct gap, at a point near k = (0.1, 0.65, 0), is forbidden or nearly so: its Kane energy 2|p|²/m is under 0.01 eV. No transition at that point up to 3.0 eV higher has a mean Kane energy of 1 eV. But absorption is strong just above that gap, so the transition across the least direct gap doesn't describe the edge.", "The polarisations' onsets lie close together: their spread, from where one reaches 1 per μm to where all do, is 0.03 eV.", "Up to 9 eV, the mean ε₂, smoothed by 0.1 eV, has 5 peaks, of which the lowest in energy and the most prominent are 13 at 2.3 eV, 9.0 at 3.2 eV, 6.1 at 4.8 eV and 7.4 at 5.8 eV.", "Light of 589 nm lies above the direct gap, so the index there is the real part of a complex one, which we haven't tested and which can change fast with the wavelength. The mean index doesn't rise from 656 nm to 486, where it is 3.61 and 3.14, so it has no Abbe number.", "Sunlight (AM1.5G) offers 15.9 mA/cm² above the band gap of 1.94 eV, of which a film 500 nm thick on a mirror, with no reflection at its front, absorbs 13.1 by direct transitions. With only the radiative loss of a perfect absorber with that gap, a film's efficiency would be 19.7%."]}, "run_times": {"this_property": ["HSE06 single point with band energies (10 atoms, 6×6×6 k-mesh, bands at 4 k-points): 60 s on 16 vCPUs (Intel Xeon).", "r²SCAN single point with independent-particle optics (10 atoms, 160 k-points, 80-point k-mesh for the optics, 96 bands, k·p interpolation between the k-points): 50 s on 4 vCPUs (Intel Xeon).", "r²SCAN single point with independent-particle optics (10 atoms, 160 k-points, 1 k-point for the optics, 39 empty bands): 24 s on 4 vCPUs (Intel Xeon).", "Together these used 21 vCPU-minutes."]}}